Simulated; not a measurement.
{"formula": "Mn3Al9Si", "space_group": "P6_3/mmc", "property": "dilute substitutional solute", "of": {"solute": "Ru"}, "method": {"name": "r²SCAN supercell, relaxed in a fixed cell and corrected for its strain", "program": "dft", "known_error": "In pure non-magnetic metals, plain r²SCAN missed 22 measured heats of solution by 0.13 eV on average and up to 0.5, 32 changes of volume by 0.6 Å³ and up to 3.8, with transition metals' the worst, and 18 bindings with a vacancy by 0.07 eV and up to 0.2, and all three heats at saturation were 0.3 to 0.7 eV too high; no compound was checked; no magnet was checked in this functional."}, "notes": ["One atom of Ru took the place of one of Mn or Al or Si in a ferromagnetic supercell of 78 atoms that repeats every 10.7 Å, and the atoms were relaxed in the fixed cell. Each of four unlike sites was calculated.", "An element's sites are numbered in the order in which the structure lists them.", "The remaining notes are on the crystal's structure and ground state.", "r²SCAN can give a metal moments that are too large, or that the real one lacks, and can choose the wrong order."], "values": {"replaces": "Mn", "heat_of_solution_from_its_element_eV": -2.06, "chemical_potential_of_the_replaced_atom_for_that_heat_from_its_element_eV": -1.02, "heat_of_solution_at_saturation_eV": 0.35, "change_of_volume_Å3_per_solute_atom": 3.4}, "structure": {"cell": {"a": 7.47, "c": 7.677}, "sites": [["Mn", "6h", 0.1166, 0.2332, 0.25], ["Al", "6h", 0.4574, 0.9148, 0.25], ["Al", "12k", 0.2026, 0.4052, 0.562], ["Si", "2a", 0, 0, 0]], "relaxed_in": "r²SCAN", "starting_structure": "a calculated one from the Materials Project"}, "ground_state": {"method": "r²SCAN", "program": "dft", "energy_above_hull_meV_per_atom": 0, "magnetic_order": "ferromagnetic"}, "notes_on_the_results": {"notes": ["Its heat of solution on Mn is −2.06 eV, counted from hcp Ru (space group P6_3/mmc), so dissolving it gives off heat. That is for the growth of the host that favours the solute most, with a chemical potential, counted from the element at 0 K, of −1.02 eV for Mn, in equilibrium with elemental Al and elemental Si. The heat would be −1.10 eV on Al1, −0.92 eV on Al2 and 0.34 eV on Si, in the growth that favours each. So those differences needn't be site preferences. The Ru prefers the site of Mn to that of Al1 by 1.08 eV where the host is grown poorest in Mn, the site of Mn to that of Al1 by 0.49 eV where it is poorest in Al, and the site of Mn to that of Al1 by 0.55 eV where it is poorest in Si. At saturation the heat on Mn is 0.35 eV, with chemical potentials, counted from the elements at 0 K, of −2.32 eV for Ru and −0.93 eV for Mn, in equilibrium with elemental Si, solid MnAlSi from our own calculations and solid Ru₄Al₁₃. That heat depends on how stable solid MnAlSi really is, for which only a predicted structure was used. The higher the heat at saturation, the less dissolves.", "With the Ru on Mn, relaxing moves the nearest atoms: 8 Al by 0.02 Å outwards on average; 2 Si by 0.01 Å outwards; 2 Mn by 0.05 Å outwards. The Ru ends 0.09 Å off the site, and as nearest neighbours has 8 Al at 2.42 to 2.71 Å, 2 Si at 2.51 Å and 2 Mn at 2.74 Å. By the cell's stress and the host's bulk modulus, each atom of Ru would swell the crystal by 3.4 Å³, or 24% of a mean atom's volume. The Ru has next to no moment. It changes the crystal's net moment by −1.60 μB.", "On Al1 the Ru would change the volume by −2.9 Å³, has a moment of 0.15 μB along the host's, and has 2 Mn at 2.58 Å and 10 Al at 2.67 to 2.82 Å. On Al2 it would change the volume by −2.8 Å³, has a moment of 0.31 μB along the host's, and has 9 Al at 2.67 to 2.80 Å, 1 Si at 2.68 Å and 3 Mn at 2.72 to 2.84 Å. On Si it would change the volume by +8.5 Å³, has a moment of 0.55 μB along the host's, and has 6 Mn at 2.53 Å and 6 Al at 2.61 Å.", "No site between the atoms was calculated. Each cell was relaxed again after the Ru had been pushed 0.3 Å off its place, so that no symmetry could hold it. That gained no more than 0.02 eV. A lower form may still have been missed. Zero-point motion and the entropy of vibrations are left out."]}, "run_times": {"this_property": ["Choice of a supercell: 2 s on 16 vCPUs (AMD EPYC).", "r²SCAN single point (26 atoms, 525 k-points, spin-polarised): 10 s on one H100 GPU.", "r²SCAN single point, 14 runs (spin-polarised): from 24 s (78 atoms, 3×3×3 k-mesh) to 8.9 min (78 atoms, 175 k-points) on 16 vCPUs (AMD EPYC), summing to 36 min.", "r²SCAN relaxation in a fixed cell, 12 runs (78 atoms, 3×3×3 k-mesh, spin-polarised): from 44 s (4 steps) to 4.0 min (5 steps) on 16 vCPUs (AMD EPYC), summing to 27 min.", "Together these used 17 vCPU-hours and 10 s of an H100.", "Its runs, timed or not, include those on the perfect crystal, but not any shared ones behind its elements' energies and its competing phases."]}}